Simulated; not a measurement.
{"formula": "Nb3SBrCl6", "space_group": "P3m1", "property": "band gap", "method": {"name": "HSE06, without phonons or spin–orbit coupling, but for the values that name the coupling", "program": "dft", "known_error": "We have no test on such crystals, and in our tests on other compounds of early transition metals HSE06 was usually wider than the measured gap, mostly an edge of absorption, by 0.4 to 1.0 eV."}, "structure": {"cell": {"a": 6.861, "c": 6.086}, "sites": [["Nb", "3d", 0.1375, 0.8625, 0], ["S", "1a", 0, 0, 0.287], ["Br", "1b", "1/3", "2/3", 0.7493], ["Cl", "3d", 0.5002, 0.4998, 0.2174], ["Cl", "3d", 0.8326, 0.1674, 0.7439]], "relaxed_in": "r²SCAN+rVV10", "starting_structure": "a calculated one from the Open Quantum Materials Database"}, "values": {"band_gap_eV": 1.71, "gap_type": "direct", "valence_top_at": "M", "conduction_bottom_at": "M", "least_direct_gap_eV": 1.71, "band_gap_with_spin_orbit_eV": 1.71}, "ground_state": {"method": "r²SCAN+rVV10", "program": "dft", "energy_above_hull_meV_per_atom": 0, "band_gap_eV": 1.02, "magnetic_order": "none"}, "notes_on_the_results": {"notes": ["Spin–orbit coupling doesn't change the gap in r²SCAN on this structure, and so is taken not to change HSE06's."]}, "run_times": {"this_property": ["HSE06 single point with band energies (11 atoms, 80 k-points, bands at 4 k-points): 53 s on 16 vCPUs (Intel Xeon).", "r²SCAN single point, 2 runs (11 atoms): 8 s (48 k-points) and 9 s (180 k-points) on 4 vCPUs.", "r²SCAN single point with band energies, 3 runs (11 atoms, 48 k-points): from 8 s (bands at 19 k-points) to 17 s (bands at 54 k-points) on 4 vCPUs, summing to 38 s.", "r²SCAN+SOC single point with band energies (11 atoms, 48 k-points, with a search for the band edges over many further k-points): 20 s on 16 vCPUs (AMD EPYC).", "Together these used 23 vCPU-minutes.", "Of these, the runs added for a study of the band edges with spin–orbit coupling (methods run: r²SCAN, r²SCAN+SOC) used 9.0 vCPU-minutes.", "A calculation may also rest on runs that weren't added for it."]}}